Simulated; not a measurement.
{"formula": "ZrFe2GeC", "space_group": "Cmcm", "property": "relaxed structure and formation energy", "method": {"name": "r²SCAN", "program": "dft", "known_error": "On magnetic metals in our tests, it missed measured formation enthalpies by 0.08 eV per atom and volumes by 2% on average. Its competing phases and elements may have used any of our builds. Put on one zero, their energies agreed within 0.13 meV per atom in nine of ten, but about one magnetic run in fifty ended in another state."}, "notes": ["A learned potential took the relaxation's first steps, and DFT finished it. No distortion of lower symmetry was looked for, except any that an order of spins or orbitals brings, so the crystal may be unstable against one.", "The hull is built from a list of measured and predicted phases of these elements, in the same method. Most of those were relaxed by a learned potential and then loosely by DFT, which in a few left the potential's cell as it was.", "In our tests the cohesive energies of 22 transition metals missed by 0.4 eV per atom on average, and a compound carries its elements' errors in proportion.", "The states at the Fermi level are averaged over about 0.1 eV.", "Our list of phases has no other structure of this formula, so none was compared.", "r²SCAN puts the magnetic metals Cr, Fe and Co too low in energy beside many of their compounds, so one that has been made can seem unstable, most of all where that element is among its competing phases. In our tests, the formation energies of CoSb, Co₂P, Zr₂Co, HfCo₂, FeGe, FeSi and Cr₃Si lay about 0.1 to 0.2 eV per atom above measured ones, but those of Pt's alloys with Cr or Fe (CrPt₃, FePt, FePt₃ and Fe₃Pt) lay about as far below.", "r²SCAN can give a metal moments that are too large, or that the real one lacks, and can choose the wrong order."], "values": {"formation_energy_eV_per_atom": -0.312, "energy_above_hull_meV_per_atom": 131, "cohesive_energy_eV_per_atom": 5.61, "band_gap_eV": 0.0, "states_at_fermi_level_per_eV_per_atom": 0.3, "unenhanced_sommerfeld_coefficient_mJ_per_K2_per_mol_of_atoms": 0.7, "density_g_per_cm3": 7.26, "volume_Å3_per_atom": 13.15, "magnetic_order": "antiferromagnetic", "kind_of_order_is_decided_in_this_method": true, "net_moment_μB_per_formula_unit": 0.0, "dimensions_of_bonding": 3, "is_polar": false, "nearest_neighbours_Å": {"Fe–C": 1.8, "Fe–Ge": 2.37, "Zr–C": 2.49}, "neighbours": {"Zr": "4 C at 2.49 Å, 3 Ge (2 at 2.99 and 1 at 3.00 Å), 8 Fe at 3.07 Å and 4 Zr (2 at 3.44 and 2 at 3.59 Å) [2 more Fe at 3.59 Å]", "Fe": "1 C at 1.80 Å, 3 Ge (2 at 2.37 and 1 at 2.38 Å), 3 Fe (2 at 2.68 and 1 at 2.77 Å) and 4 Zr at 3.07 Å", "Ge": "6 Fe (4 at 2.37 and 2 at 2.38 Å) and 3 Zr (2 at 2.99 and 1 at 3.00 Å)", "C": "2 Fe at 1.80 Å (180° apart) and 4 Zr at 2.49 Å [CFe₂Zr₄ octahedron]"}, "shortest_distances_of_other_pairs_Å": {"Ge–Ge": 3.44}, "lowest_mixture_of_other_formulas": [{"formula": "Fe3Ge", "space_group": "Pm-3m", "share_of_atoms": 0.4, "formation_energy_eV_per_atom": -0.075, "structure_is_from": "the Materials Project"}, {"formula": "ZrC", "space_group": "Fm-3m", "share_of_atoms": 0.367, "formation_energy_eV_per_atom": -1.003, "structure_is_from": "the Materials Project"}, {"formula": "ZrFe6Ge6", "space_group": "P6/mmm", "share_of_atoms": 0.217, "formation_energy_eV_per_atom": -0.206, "structure_is_from": "the Materials Project"}, {"formula": "C", "share_of_atoms": 0.017}], "energy_above_that_mixture_meV_per_atom": 131}, "structure": {"cell": {"a": 3.44, "b": 10.885, "c": 7.023}, "sites": [["Zr", "4c", 0, 0.4656, 0.25], ["Fe", "8f", 0, 0.1617, 0.0527], ["Ge", "4c", 0, 0.7408, 0.25], ["C", "4a", 0, 0, 0]], "relaxed_in": "r²SCAN", "before_relaxation": {"source": "a calculated one from the Alexandria database", "space_group": "Cmcm", "cell": {"a": 3.625, "b": 10.467, "c": 6.788}, "sites": [["Zr", "4c", 0, 0.454, 0.25], ["Fe", "8f", 0, 0.1624, 0.0578], ["Ge", "4c", 0, 0.7335, 0.25], ["C", "4a", 0, 0, 0]]}}, "notes_on_the_results": {"notes": ["Through its 4 C, Zr shares edges with 4 Zr, and corners with 4 Zr (Zr–C–Zr 180°). That count leaves out Fe and Ge.", "The formation energy is relative to ω-Zr (lower in r²SCAN than its usual form), ferromagnetic bcc Fe, diamond Ge and graphite.", "It has no gap, as the valence and conduction bands overlap, by at least 0.58 eV."]}, "run_times": {"relaxation_and_ground_state": ["The learned potential PET-OMat, first guess at the structure, which DFT may not use (10 atoms): 11 s on 4 vCPUs (AMD EPYC).", "r²SCAN single point, 12 runs (10 atoms): from 13 s (384 k-points, light settings) to 34 s (400 k-points, spin-polarised, light settings) on 4 vCPUs (AMD EPYC), summing to 4.6 min.", "r²SCAN single point, 20 runs (spin-polarised): from 6 s (10 atoms, 324 k-points, light settings) to 44 s (20 atoms, 200 k-points, light settings) on 16 vCPUs (AMD EPYC), summing to 6.9 min.", "r²SCAN relaxation, 9 runs (spin-polarised): from 12 s (10 atoms, 288 k-points, 2 steps) to 35 s (20 atoms, 162 k-points, 7 steps) on 16 vCPUs (AMD EPYC), summing to 3.2 min.", "r²SCAN single point with band energies, 2 runs (20 atoms, 336 k-points, spin-polarised): 35 s (bands at 16 k-points) and 59 s (bands at 170 k-points) on 16 vCPUs (AMD EPYC).", "Together these used 3.4 vCPU-hours."]}}